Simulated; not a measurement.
{"material": "amorphous SiO₂/largely crystalline HfO₂ with an oxide layer of 75% Nb and 25% La", "family": "dipole layers between amorphous silica and largely crystalline hafnia", "design": {"dopant": "Nb", "codopant": "La", "share": 25}, "added_cations_1e14_per_cm2": {"La": 1.81, "Nb": 5.44}, "method": "Learned potentials made this structure. NEP89 quenched the two films, and PET-MAD relaxed them, and then, with every mass set to 25 u, melted the middle of the stack at 5000 K, held it at 3200 K for 4.5 ps, cooled it to 1400 K in 9 ps and then to 100 K, and relaxed it. r²SCAN at 500 eV (PAW, Γ point, dipole correction) then relaxed it for up to 12 steps, towards 0.12 eV/Å. Atoms tagged 0 stayed where the potentials put them, and those tagged 2 moved as one body. The undoped stacks' and crystalline oxides' values were calculated beforehand in the DFT code, with the same PAW files. A threshold shift is the vacuum step of a blank, which is the same stack with a layer of HfO₂, less this stack's.", "check_against_measurements": "This method missed its check: for six elements, differences between mean shifts were 0.32 V off, where 0.25 was allowed and predicting no change gives 0.44. That supports a large change's direction, and not its size. The other quantities are unchecked. No measured shift was compared for Nb.", "limits": "There is no silicon channel, gate metal or fixed charge, and the layer was put at the interface by hand. The potentials have no explicit long-range electrostatics. PET-MAD's energies favour large dipoles more than r²SCAN's do, so it probably exaggerates differences between layers. The slab's free faces can set its gap. The melt's height is fixed by an assumed volume for each oxide, which the added thickness mostly repeats.", "note": "This is one small glass. Its step scatters from glass to glass by 0.6 to 1.2 V, depending on the layer, so only the mean of many is a prediction. A state's shares are as the DFT code divides it among the atoms, and another division would give other shares.", "zero_of_the_shifts": "The blank only adds HfO₂ to HfO₂, which should shift nothing, yet its vacuum step lies 0.26 ± 0.05 V from that of the stack with no layer, for an unknown cause. So the zero of these shifts is unsure by about that much, and those from the blank were mostly more negative than the measured ones. This layer's mean shift is negative from the blank and positive from the stack with no layer, so the calculation doesn't show which way it moves a threshold.", "threshold_shift_of_all_cells_V": {"mean": -0.256, "standard_error": 0.071, "cells": 127, "mean_from_the_stack_with_no_layer": 0.009}, "r2SCAN": {"vacuum_step_hafnia_less_silica_eV": -2.167, "slab_gap_eV": 3.387, "highest_filled_state_shares": {"Si": 0.02, "O": 0.95, "Hf": 0.01, "Nb": 0.01, "La": 0.0}, "lowest_empty_state_shares": {"Si": 0.0, "O": 0.33, "Hf": 0.07, "Nb": 0.57, "La": 0.02}, "threshold_shift_V": 0.64, "largest_force_left_eV_per_angstrom": 0.145, "dopants": {"La": {"effective_coordination_number": 5.47, "oxygen_bond_angstrom": 2.411, "share_of_its_oxygens_on_Si": 0.17, "share_of_its_oxygens_on_Hf": 0.42}, "Nb": {"effective_coordination_number": 4.48, "oxygen_bond_angstrom": 1.911, "share_of_its_oxygens_on_Si": 0.36, "share_of_its_oxygens_on_Hf": 0.43}}, "Si_O_Si_bridges": 39, "oxygens_on_one_Si": 18, "O_O_bonds": 0}, "structure_from_the_learned_potentials": {"cell_angstrom": [10.5, 10.5, 30.0], "elements": "Si Si O O Si O Si O Si Si O O O O O O Si O O Si O O Si O O O O O Si O O O O Si O O Si Si O O Si O Si Si O O Si Si O O O O O O Si O O O O O O O Si O O Si O Si Si O O Si O O O Hf Hf O Hf Hf O Hf Hf O O O O O O Hf O O O O O O O O O Hf Hf O O O Hf Hf O O O Hf O O O O Hf O Hf O O Hf Hf O Hf Hf Hf Hf O O O O O Hf O Hf O O O O O Hf O O O Hf O Nb Nb O Nb O O O O O O O Nb La Nb O O O O O O O O Nb O La", "tags": "10101111000111100010000110110000000110011110001110101001110001100001000111221222111212212211122122212112111212222121112212112121112222112121112211111111111111111111111111", "positions_angstrom": [[10.25, 6.12, 14.838], [3.743, 7.962, 6.289], [10.41, 10.11, 9.785], [6.683, 7.696, 8.184], [10.34, 8.001, 12.326], [1.34, 7.952, 9.53], [5.782, 8.36, 11.158], [2.699, 5.621, 9.35], [7.82, 4.75, 7.342], [2.595, 2.684, 7.619], [5.491, 1.182, 6.456], [3.835, 0.453, 13.353], [10.187, 6.714, 13.316], [4.153, 8.255, 11.445], [6.101, 9.58, 10.157], [7.615, 5.301, 8.861], [2.109, 6.927, 8.599], [10.08, 1.79, 8.455], [6.232, 6.908, 10.582], [6.416, 6.373, 9.069], [4.412, 10.348, 8.418], [3.906, 3.559, 7.938], [4.159, 0.345, 6.881], [1.799, 10.188, 16.91], [8.804, 1.337, 13.816], [9.396, 4.462, 7.179], [2.035, 0.614, 11.356], [4.668, 1.131, 10.904], [6.806, 7.455, 6.572], [1.114, 6.364, 7.467], [6.284, 1.548, 8.952], [2.072, 2.208, 9.055], [2.573, 7.153, 5.437], [4.028, 4.717, 9.059], [5.128, 5.672, 8.406], [1.033, 5.206, 15.204], [10.33, 8.521, 9.584], [6.64, 1.864, 7.387], [7.368, 5.939, 6.317], [2.274, 3.263, 11.496], [1.704, 2.03, 10.642], [3.145, 5.402, 12.593], [9.087, 2.478, 18.043], [9.496, 8.738, 6.644], [3.752, 9.564, 5.989], [1.523, 3.654, 6.945], [4.85, 1.394, 12.518], [9.76, 1.088, 9.951], [4.497, 4.245, 10.53], [0.493, 5.216, 5.249], [8.966, 5.151, 15.117], [6.892, 3.44, 7.11], [8.436, 0.793, 10.87], [9.544, 8.254, 8.206], [1.056, 6.641, 5.875], [9.669, 7.737, 10.855], [9.727, 9.423, 12.812], [0.098, 2.138, 10.833], [3.296, 7.754, 7.854], [2.926, 1.389, 6.728], [8.011, 1.134, 6.989], [9.0, 3.984, 18.665], [3.634, 4.003, 11.9], [10.473, 7.84, 5.692], [5.292, 7.533, 5.957], [9.605, 1.288, 6.961], [10.063, 10.273, 6.579], [5.348, 0.409, 9.629], [0.107, 3.94, 6.241], [7.954, 8.522, 6.102], [10.096, 2.412, 5.853], [7.703, 5.574, 16.014], [1.716, 2.407, 17.08], [7.477, 9.264, 17.44], [1.929, 4.12, 22.934], [8.649, 0.619, 24.316], [4.492, 0.79, 20.612], [4.647, 7.625, 22.74], [3.402, 0.622, 24.325], [6.063, 2.371, 23.215], [3.044, 8.06, 19.627], [9.353, 8.241, 17.405], [2.035, 10.206, 13.101], [9.9, 4.124, 22.729], [0.74, 2.393, 21.037], [9.898, 0.622, 22.733], [4.698, 2.375, 24.692], [5.515, 9.343, 21.06], [4.648, 0.625, 22.737], [0.816, 5.872, 23.215], [10.338, 1.605, 18.83], [4.935, 7.088, 13.668], [3.759, 3.387, 18.568], [9.897, 7.623, 22.73], [1.928, 7.623, 22.935], [8.017, 10.288, 20.271], [9.946, 2.374, 24.69], [7.506, 9.372, 24.739], [7.505, 5.867, 24.744], [9.864, 7.625, 20.658], [6.063, 9.372, 23.217], [7.71, 1.687, 18.108], [1.033, 0.771, 14.472], [2.255, 2.372, 24.751], [9.902, 4.069, 20.527], [9.638, 0.875, 20.69], [0.653, 6.007, 21.039], [2.256, 9.372, 24.75], [0.183, 9.424, 21.06], [3.4, 7.622, 24.327], [7.178, 0.621, 22.924], [4.648, 4.129, 22.74], [1.928, 0.622, 22.937], [5.947, 5.827, 21.052], [0.815, 2.371, 23.219], [0.275, 7.569, 18.794], [1.918, 6.313, 19.33], [3.846, 4.233, 15.982], [9.947, 9.368, 24.69], [8.652, 7.618, 24.316], [7.277, 5.932, 19.292], [7.504, 2.369, 24.738], [1.992, 2.304, 19.274], [4.598, 7.424, 20.673], [0.814, 9.371, 23.218], [2.035, 4.461, 16.726], [7.178, 4.122, 22.925], [8.318, 7.902, 19.414], [2.879, 0.506, 19.376], [5.312, 1.866, 16.546], [7.174, 7.619, 22.932], [3.4, 4.121, 24.326], [9.947, 5.869, 24.687], [8.651, 4.119, 24.314], [3.316, 2.525, 20.846], [5.181, 9.138, 15.744], [4.698, 5.872, 24.701], [3.462, 5.66, 20.493], [2.255, 5.872, 24.746], [4.711, 3.992, 20.481], [5.85, 7.582, 19.065], [8.678, 5.73, 20.669], [4.7, 9.374, 24.696], [6.061, 5.869, 23.223], [9.732, 10.123, 16.699], [0.614, 0.926, 16.264], [3.3, 7.306, 12.869], [8.687, 2.552, 20.921], [6.222, 8.327, 14.514], [5.367, 0.054, 18.825], [6.359, 1.027, 12.953], [2.565, 6.212, 17.492], [4.527, 2.984, 12.8], [6.597, 8.742, 12.502], [7.004, 6.822, 15.26], [6.734, 4.317, 16.254], [6.825, 9.416, 19.176], [3.602, 9.236, 17.588], [5.148, 3.535, 17.116], [1.445, 8.299, 12.178], [9.59, 2.329, 16.483], [7.638, 9.59, 14.511], [5.993, 4.433, 18.843], [5.794, 2.3, 21.02], [1.203, 4.34, 18.965], [8.12, 6.316, 17.427], [10.118, 7.385, 15.846], [8.133, 0.159, 12.726], [2.77, 8.495, 14.195], [7.481, 0.938, 15.949]]}, "structure_after_r2SCAN": {"cell_angstrom": [10.5, 10.5, 30.0], "elements": "Si Si O O Si O Si O Si Si O O O O O O Si O O Si O O Si O O O O O Si O O O O Si O O Si Si O O Si O Si Si O O Si Si O O O O O O Si O O O O O O O Si O O Si O Si Si O O Si O O O Hf Hf O Hf Hf O Hf Hf O O O O O O Hf O O O O O O O O O Hf Hf O O O Hf Hf O O O Hf O O O O Hf O Hf O O Hf Hf O Hf Hf Hf Hf O O O O O Hf O Hf O O O O O Hf O O O Hf O Nb Nb O Nb O O O O O O O Nb La Nb O O O O O O O O Nb O La", "tags": "10101111000111100010000110110000000110011110001110101001110001100001000111221222111212212211122122212112111212222121112212112121112222112121112211111111111111111111111111", "positions_angstrom": [[10.76, 6.42, 14.841], [3.743, 7.962, 6.289], [10.531, 10.146, 9.744], [6.683, 7.696, 8.184], [10.538, 8.185, 12.315], [1.35, 7.948, 9.529], [5.913, 8.393, 11.189], [2.703, 5.62, 9.352], [7.82, 4.75, 7.342], [2.595, 2.684, 7.619], [5.491, 1.182, 6.456], [4.04, 0.447, 13.37], [10.449, 6.91, 13.33], [4.31, 8.334, 11.587], [6.159, 9.595, 10.15], [7.615, 5.301, 8.861], [2.109, 6.927, 8.599], [10.08, 1.79, 8.455], [6.274, 6.928, 10.584], [6.416, 6.373, 9.069], [4.412, 10.348, 8.418], [3.906, 3.559, 7.938], [4.159, 0.345, 6.881], [2.49, 10.753, 16.835], [8.98, 1.59, 13.728], [9.396, 4.462, 7.179], [2.13, 0.743, 11.421], [4.687, 1.13, 10.883], [6.806, 7.455, 6.572], [1.114, 6.364, 7.467], [6.284, 1.548, 8.952], [2.072, 2.208, 9.055], [2.573, 7.153, 5.437], [4.028, 4.717, 9.059], [5.128, 5.672, 8.406], [1.656, 5.644, 15.106], [10.364, 8.563, 9.566], [6.64, 1.864, 7.387], [7.368, 5.939, 6.317], [2.311, 3.388, 11.471], [1.751, 2.117, 10.658], [3.372, 5.468, 12.608], [9.666, 2.634, 18.15], [9.496, 8.738, 6.644], [3.752, 9.564, 5.989], [1.523, 3.654, 6.945], [4.961, 1.424, 12.468], [9.844, 1.101, 9.934], [4.558, 4.239, 10.505], [0.493, 5.216, 5.249], [9.594, 5.375, 15.288], [6.892, 3.44, 7.11], [8.511, 0.792, 10.814], [9.544, 8.254, 8.206], [1.056, 6.641, 5.875], [9.748, 7.88, 10.915], [9.942, 9.608, 12.837], [0.145, 2.167, 10.835], [3.296, 7.754, 7.854], [2.926, 1.389, 6.728], [8.011, 1.134, 6.989], [9.554, 4.158, 18.643], [3.718, 4.049, 11.89], [10.473, 7.84, 5.692], [5.292, 7.533, 5.957], [9.605, 1.288, 6.961], [10.063, 10.273, 6.579], [5.366, 0.398, 9.616], [0.107, 3.94, 6.241], [7.954, 8.522, 6.102], [10.096, 2.412, 5.853], [8.275, 5.879, 16.039], [2.123, 2.941, 17.046], [8.021, 9.668, 17.406], [2.502, 4.702, 22.941], [9.222, 1.2, 24.323], [5.071, 1.366, 20.64], [5.221, 8.206, 22.748], [3.975, 1.203, 24.333], [6.636, 2.952, 23.222], [3.561, 8.573, 19.636], [9.883, 8.589, 17.375], [2.198, 10.302, 13.123], [10.473, 4.705, 22.737], [1.296, 2.907, 21.042], [10.472, 1.203, 22.741], [5.271, 2.956, 24.699], [6.076, 9.941, 21.094], [5.221, 1.206, 22.745], [1.389, 6.453, 23.223], [11.019, 1.892, 18.846], [5.127, 7.221, 13.82], [4.241, 3.936, 18.538], [10.47, 8.204, 22.738], [2.502, 8.204, 22.943], [8.716, 10.495, 20.607], [10.52, 2.955, 24.697], [8.079, 9.954, 24.747], [8.079, 6.448, 24.752], [10.396, 8.222, 20.654], [6.636, 9.953, 23.225], [8.467, 1.563, 18.473], [1.346, 1.093, 14.439], [2.829, 2.953, 24.758], [10.407, 4.563, 20.484], [10.222, 1.321, 20.729], [1.183, 6.626, 21.065], [2.83, 9.953, 24.757], [0.869, 9.952, 21.084], [3.974, 8.203, 24.335], [7.751, 1.202, 22.931], [5.221, 4.71, 22.747], [2.501, 1.203, 22.945], [6.491, 6.434, 21.058], [1.388, 2.952, 23.226], [0.812, 8.066, 18.792], [2.44, 6.801, 19.354], [4.421, 4.612, 15.927], [10.52, 9.949, 24.697], [9.225, 8.199, 24.324], [7.702, 6.591, 19.302], [8.078, 2.95, 24.746], [2.518, 2.82, 19.291], [5.14, 8.039, 20.682], [1.388, 9.952, 23.226], [2.624, 4.911, 16.666], [7.752, 4.703, 22.932], [8.856, 8.422, 19.342], [3.478, 1.058, 19.401], [5.963, 2.271, 16.734], [7.748, 8.2, 22.939], [3.974, 4.702, 24.334], [10.52, 6.45, 24.694], [9.224, 4.7, 24.322], [3.868, 3.102, 20.847], [5.556, 9.17, 15.815], [5.271, 6.453, 24.709], [4.013, 6.227, 20.516], [2.828, 6.453, 24.754], [5.223, 4.57, 20.486], [6.37, 8.251, 19.086], [9.225, 6.239, 20.522], [5.273, 9.955, 24.703], [6.634, 6.45, 23.23], [10.372, 10.41, 16.684], [1.148, 1.309, 16.245], [3.477, 7.372, 12.999], [9.268, 2.997, 20.947], [6.526, 8.418, 14.493], [5.973, 0.604, 18.886], [6.509, 1.119, 12.807], [3.094, 6.62, 17.52], [4.574, 2.989, 12.78], [6.808, 8.776, 12.491], [7.571, 7.008, 15.114], [7.29, 4.643, 16.293], [7.551, 10.132, 19.175], [4.23, 9.748, 17.689], [5.682, 3.984, 17.145], [1.64, 8.46, 12.147], [9.934, 2.511, 16.544], [7.806, 9.867, 14.486], [6.477, 5.015, 18.82], [6.358, 2.893, 21.01], [1.675, 4.834, 19.085], [8.593, 6.71, 17.421], [10.633, 7.695, 15.83], [8.303, 0.332, 12.708], [2.865, 8.57, 14.257], [7.988, 1.174, 15.955]]}, "run_times": ["melt and quench of 2 cells with the learned potential PET-MAD, 64 runs (170 atoms): 2,543 to 5,488 s each on 4 vCPUs (AMD EPYC, Intel Xeon).", "r²SCAN relaxation, 128 runs (170 atoms): 110 to 845 s each on 16 vCPUs (AMD EPYC, Intel Xeon).", "HSE06 single point, 4 runs (170 atoms): 463 to 545 s each on 16 vCPUs (AMD EPYC)."]}